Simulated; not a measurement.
{"formula": "Na3CaIn3Cl8", "space_group": "R-3m", "property": "orbital make-up of the electronic states", "method": {"name": "r²SCAN+rVV10, with Löwdin's projections of the states", "program": "our DFT code", "known_error": "In our tests on 61 crystals, our DFT code and VASP agreed within 0.05 eV on a centre and 1 point on a share nine times in ten, but another choice of orbitals often changes a share by 10 to 60% of itself, and typically moves a centre by 0.1 eV, or by 0.3 for an early metal's d and 0.7 for a metal's p."}, "notes": ["Our DFT code projects the states on free atoms' orbitals, made orthogonal by Löwdin's method, and our own script averages over energy, so counts and shares are approximate.", "A shell's centre is the mean energy of the middle 80% of its filled states, over all its element's atoms, and its marks are the means around their 10% and 90% points. Its count includes its share of the bonds, so a formally empty shell has one too.", "Energies are from the valence-band top, and states are counted down to −17 eV. A shell may have gaps between its marks, so its centre is a mean and needn't be a level. Weight in a distant band can pull a mark far out, and the centre too.", "The shares of the highest filled and the lowest empty state are means over any states that are degenerate with them. Those within 0.3 eV can differ, since a flatter band nearby can outweigh that state.", "The rest of the states lies in shells that aren't named, such as most elements' outer s, or in no orbital, as between the atoms. Most metals' empty p shells aren't projected on, so their neighbours' counts and shares take in part of that weight.", "The empty d shell of Ca is projected on for the shares, and not for the counts.", "The d shell of Ca is wide enough to take in part of the neighbours' states, so its weight in the filled states can be too high.", "These states are calculated without spin–orbit coupling, which would split In 5p.", "The remaining notes are on the crystal's structure and ground state.", "The gap of a halide in r²SCAN+rVV10 is typically 25 to 35% too narrow, by our tests."], "values": {"filled_shells": {"In 5s": {"electrons_per_atom": 1.9, "centre_eV": -2.0, "lower_mark_eV": -4.4, "upper_mark_eV": -0.1}, "In 5p": {"electrons_per_atom": 0.8, "centre_eV": null, "lower_mark_eV": null, "upper_mark_eV": -2.2}, "Cl 3p": {"electrons_per_atom": 5.6, "centre_eV": -2.45, "lower_mark_eV": -3.5, "upper_mark_eV": -1.5}}, "shares_within_0.3_eV_of_the_valence_band_top_percent": {"In 5s": 49, "Cl 3p": 48, "In 5p": 1, "the rest": 2}, "shares_within_0.3_eV_of_the_conduction_band_bottom_percent": {"In 5p": 75, "Cl 3p": 15, "In 5s": 1, "the rest": 9}, "shares_of_the_highest_filled_state_percent": {"Cl 3p": 61, "In 5s": 38, "the rest": 1}, "shares_of_the_lowest_empty_state_percent": {"In 5p": 76, "Cl 3p": 15, "the rest": 9}}, "structure": {"cell": {"a": 8.026, "c": 22.272}, "sites": [["Na", "9d", 0.5, 0, 0.5], ["Ca", "3b", 0, 0, 0.5], ["In", "9e", 0.5, 0, 0], ["Cl", "6c", 0, 0, 0.2359], ["Cl", "18h", 0.1623, 0.8377, 0.5688]], "relaxed_in": "r²SCAN+rVV10", "starting_structure": "a calculated one from the Alexandria database"}, "ground_state": {"method": "r²SCAN+rVV10", "program": "our DFT code", "energy_above_hull_meV_per_atom": 51, "magnetic_order": "none"}, "notes_on_the_results": {"notes": ["Part of In 5p lies far down, among the s bands, which pull its lower mark down to −14.6 eV, and can pull its centre too, which comes out at −4.71 eV, so neither is given as a value."]}, "run_times": {"this_property": ["Our DFT code, r²SCAN+rVV10 single point with density of states, 2 runs (15 atoms, 4×4×4 k-mesh, 9×9×9 k-mesh for the density of states): 21 to 28 s each on 16 vCPUs (Intel Xeon).", "Of these, the runs added for the analysis of the shells (methods run: r²SCAN+rVV10) used 7.5 vCPU-minutes.", "Of these, the runs added for the analysis of the band edges (methods run: r²SCAN+rVV10) used 5.6 vCPU-minutes.", "A calculation may also rest on runs that weren't added for it."]}}